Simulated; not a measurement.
{"formula": "Mg6AgSn", "space_group": "P4/mmm", "property": "plasma frequency and Fermi velocity", "method": {"name": "r²SCAN", "program": "The DFT code and BoltzTraP2 26.3.1", "known_error": "In our tests on 28 metals, its plasma frequencies missed the measured ones by 13% in the median and were mostly too high, most of all in the magnets Fe and FeSn, at 1.7 and 2.6 times the measured."}, "notes": ["BoltzTraP2 interpolated the bands from 1928 irreducible k-points. The sums over the Fermi surface are at 300 K, without spin–orbit coupling. The plasma frequency is Drude's, unscreened. All electrons are taken to have one mean free path λ, which isn't calculated. Correlations that make electrons heavier are left out."], "values": {"plasma_frequency_eV": 6.58, "rms_fermi_velocity_1e5_m_per_s": 9.97, "resistivity_times_mean_free_path_1e-16_ohm_m2": 11.8, "lowest_plasma_frequency_eV": 6.45, "highest_plasma_frequency_eV": 6.85, "resistivity_times_mean_free_path_along_best_axis_1e-16_ohm_m2": 11.2, "resistivity_times_mean_free_path_along_worst_axis_1e-16_ohm_m2": 12.1}, "structure": {"cell": {"a": 4.366, "c": 8.833}, "sites": [["Mg", "1a", 0, 0, 0], ["Mg", "1b", 0, 0, 0.5], ["Mg", "4i", 0, 0.5, 0.2394], ["Ag", "1c", 0.5, 0.5, 0], ["Sn", "1d", 0.5, 0.5, 0.5]], "relaxed_in": "r²SCAN", "starting_structure": "a calculated one from the Alexandria database"}, "ground_state": {"method": "r²SCAN", "program": "dft", "energy_above_hull_meV_per_atom": 66, "magnetic_order": "none"}, "notes_on_the_results": {"notes": ["The plasma frequency is 6.45 eV in the ab plane and 6.85 along c, with a root mean square of 6.58. On their own k-mesh, these sums have 0.35 states per eV and atom at the Fermi level.", "The resistivity times λ is 12.1 × 10⁻¹⁶ Ω m² in the ab plane and 11.2 along c, with a harmonic mean of 11.8."]}, "run_times": {"this_property": ["r²SCAN single point with band energies, 2 runs (8 atoms, 294 k-points): 11 s (bands at 56 k-points) and 15 s (bands at 126 k-points) on 4 vCPUs.", "r²SCAN single point with band energies, 7 runs (8 atoms, 294 k-points): from 5 s (bands at 320 k-points) to 20 s (bands at 1,928 k-points) on 16 vCPUs (AMD EPYC), summing to 67 s.", "BoltzTraP2, band interpolation and Boltzmann transport, 5 runs (8 atoms, 6 bands): from 12 s (126 irreducible k-points) to 37 s (1,928 irreducible k-points) on 4 vCPUs, summing to 1.7 min.", "Together these used 26 vCPU-minutes."]}}